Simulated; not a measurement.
{"formula": "Ba4YbRu3O12", "space_group": "Cm", "property": "band gap", "method": {"name": "HSE06, without phonons or spin–orbit coupling", "program": "dft", "known_error": "In our one test on a magnet of a 4d or 5d metal HSE06's gap was about 2 eV wider than the measured one, and in 44 magnetic insulators of 3d metals it missed by 0.7 eV on average."}, "notes": ["Whether the gap is direct is judged in the zone of the magnetic cell, which is twice as large as the crystal's primitive cell and folds its bands.", "Spin–orbit coupling, which is left out, splits a partly filled f shell, and may change this gap markedly.", "The remaining notes are on the crystal's structure and ground state.", "The crystal's structure is within 0.1 Å of space group C2/m.", "r²SCAN binds trivalent Yb too weakly, by about 0.6 eV for each Yb atom beyond its usual error, and divalent YbCl₂ by 0.4, in our tests against measurement. It also puts Yb's filled 4f levels too high, which narrows the gap of a compound of divalent Yb or closes it.", "The magnetic orders were compared without spin–orbit coupling, which is strong on Ru, and can change which is lowest.", "r²SCAN can choose the wrong magnetic order, or give one to a crystal that really has none."], "caution": "Some of these results are doubtful; see the notes after them.", "values": {"band_gap_eV": 1.48, "gap_type": "indirect", "least_direct_gap_eV": 1.61, "band_gap_with_spin_orbit_eV": null}, "structure": {"cell": {"a": 10.154, "b": 5.889, "c": 10.242, "beta": 109.96}, "sites": [["Ba", "2a", 0, 0, 0], ["Ba", "2a", 0.1534, 0, 0.4643], ["Ba", "2a", 0.4137, 0, 0.2434], ["Ba", "2a", 0.567, 0, 0.7117], ["Yb", "2a", 0.2835, 0, 0.8555], ["Ru", "2a", 0.6986, 0, 0.0936], ["Ru", "2a", 0.7832, 0, 0.3539], ["Ru", "2a", 0.8682, 0, 0.6173], ["O", "2a", 0.0603, 0, 0.7343], ["O", "2a", 0.5062, 0, 0.9759], ["O", "2a", 0.6691, 0, 0.4764], ["O", "2a", 0.9002, 0, 0.2337], ["O", "4b", 0.1606, 0.2664, 0.2227], ["O", "4b", 0.2483, 0.262, 0.9901], ["O", "4b", 0.3186, 0.2631, 0.721], ["O", "4b", 0.4033, 0.2661, 0.4875]], "relaxed_in": "r²SCAN", "starting_structure": "a guess, made by putting other elements into another crystal's structure, and relaxing or resizing it with learned potentials"}, "ground_state": {"method": "r²SCAN", "program": "dft", "energy_above_hull_meV_per_atom": 0, "band_gap_eV": 0.05, "band_gap_with_spin_orbit_eV": 0.06, "magnetic_order": "antiferromagnetic"}, "notes_on_the_results": {"notes": ["HSE06 can hold up moments and open a false gap in a compound of a 4d or 5d metal that is really a metal, as many ruthenates and molybdates are.", "HSE06 with spin–orbit coupling isn't set up here for magnets. The change that the coupling makes in r²SCAN would leave a gap of 1.49 eV, but what it does to this partly filled shell there needn't hold in HSE06.", "The remaining notes are on the crystal's structure and ground state.", "The crystal's relaxation began in space group R-3m with 20 atoms in the primitive cell, and didn't keep that symmetry.", "The ground state's band edges weren't searched for again with spin–orbit coupling, so its gap with that may be too wide."]}, "run_times": {"this_property": ["HSE06 single point with band energies (40 atoms, 12 k-points, bands at 4 k-points, spin-polarised): 62 min on 32 vCPUs (Intel Xeon)."]}}